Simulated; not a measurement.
{"formula": "C2H9AgN2O2", "space_group": "P2_1/c", "property": "orbital make-up of the electronic states", "method": {"name": "r²SCAN+rVV10, with Löwdin's projections of the states", "program": "our DFT code", "known_error": "In our tests on 61 crystals, our DFT code and VASP agreed within 0.05 eV on a centre and 1 point on a share nine times in ten, but another choice of orbitals often changes a share by 10 to 60% of itself, and typically moves a centre by 0.1 eV, or by 0.3 for an early metal's d and 0.7 for a metal's p."}, "notes": ["Our DFT code projects the states on free atoms' orbitals, made orthogonal by Löwdin's method, and our own script averages over energy, so counts and shares are approximate.", "A shell's centre is the mean energy of the middle 80% of its filled states, over all its element's atoms, and its marks are the means around their 10% and 90% points. Its count includes its share of the bonds, so a formally empty shell has one too.", "What a shell has below the lowest energy that is counted, as in the 2s bands of N, O and F, is left out, so its count can be short.", "Energies are from the valence-band top, and states are counted down to −12 eV. A shell may have gaps between its marks, so its centre is a mean and needn't be a level. Weight in a distant band can pull a mark far out, and the centre too.", "The shares of the highest filled and the lowest empty state are means over any states that are degenerate with them. Those within 0.3 eV can differ, since a flatter band nearby can outweigh that state.", "The remaining notes are on the crystal's structure and ground state.", "r²SCAN+rVV10 puts Cu's and Ag's filled d levels too high, so such a compound's gap is typically 0.6 to 1.1 eV too narrow, and can close."], "caution": "Some of these results are doubtful; see the notes after them.", "structure": {"cell": {"a": 8.006, "b": 12.323, "c": 5.849, "beta": 107.82}, "sites": [["Ag", "4e", 0.1232, 0.2308, 0.2672], ["C", "4e", 0.314, 0.5985, 0.3736], ["C", "4e", 0.4434, 0.6497, 0.5914], ["O", "4e", 0.1652, 0.5712, 0.3894], ["O", "4e", 0.3566, 0.5878, 0.1844], ["N", "4e", 0.0289, 0.6257, 0.7832], ["N", "4e", 0.2786, 0.0884, 0.309], ["H", "4e", 0.0465, 0.057, 0.7327], ["H", "4e", 0.0883, 0.6183, 0.6511], ["H", "4e", 0.1265, 0.6212, 0.944], ["H", "4e", 0.2239, 0.0382, 0.1665], ["H", "4e", 0.2862, 0.0435, 0.4591], ["H", "4e", 0.4167, 0.737, 0.5874], ["H", "4e", 0.4059, 0.1008, 0.3103], ["H", "4e", 0.4213, 0.1388, 0.9091], ["H", "4e", 0.4279, 0.6175, 0.7573]], "relaxed_in": "r²SCAN+rVV10", "starting_structure": "a calculated one from the Materials Project"}, "values": {"filled_shells": {"Ag 4d": {"electrons_per_atom": 9.8, "centre_eV": -2.9, "lower_mark_eV": -4.7, "upper_mark_eV": -1.8}, "C 2p": {"electrons_per_atom": 2.5, "centre_eV": -5.8, "lower_mark_eV": -7.7, "upper_mark_eV": -3.2}, "O 2p": {"electrons_per_atom": 4.7, "centre_eV": -3.65, "lower_mark_eV": -7.8, "upper_mark_eV": -1.4}, "N 2p": {"electrons_per_atom": 4.4, "centre_eV": -6.13, "lower_mark_eV": -7.9, "upper_mark_eV": -2.7}, "H 1s": {"electrons_per_atom": 0.5, "centre_eV": -6.7, "lower_mark_eV": -8.3, "upper_mark_eV": -4.2}}, "shares_within_0.3_eV_of_the_valence_band_top_percent": {"Ag 4d": 53, "N 2p": 28, "O 2p": 4, "C 2p": 1, "the rest": 15}, "shares_within_0.3_eV_of_the_conduction_band_bottom_percent": {"H 1s": 17, "Ag 4d": 10, "N 2p": 9, "C 2p": 2, "O 2p": 1, "the rest": 60}, "shares_of_the_highest_filled_state_percent": {"Ag 4d": 52, "N 2p": 29, "O 2p": 6, "C 2p": 1, "the rest": 12}, "shares_of_the_lowest_empty_state_percent": {"H 1s": 19, "Ag 4d": 10, "N 2p": 8, "C 2p": 1, "O 2p": 1, "the rest": 61}}, "ground_state": {"method": "r²SCAN+rVV10", "program": "our DFT code", "energy_above_hull_meV_per_atom": 71, "magnetic_order": "none"}, "notes_on_the_results": {"notes": ["The rest of the states lies in shells that aren't named, such as most elements' outer s, or in no orbital, as between the atoms. At the conduction-band bottom it is so large that the named shells are a poor description. Most metals' empty p shells aren't projected on, so their neighbours' counts and shares take in part of that weight."]}, "run_times": {"this_property": ["Our DFT code, r²SCAN+rVV10 single point with density of states (64 atoms, 60 k-points, 400-point k-mesh for the density of states): 2.9 min on 16 vCPUs (Intel Xeon)."]}}